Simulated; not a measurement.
{"formula": "PbTiO3", "space_group": "R-3", "property": "lattice thermal conductivity", "of": {"temperature_K": 600}, "method": {"name": "the phonons' Boltzmann equation with three-phonon, four-phonon and isotope scattering, and wave-like tunnelling between branches, on forces from r²SCAN+rVV10", "program": "The DFT code, phono3py 4.13 and FourPhonon 1.3, with our own scripts for the force constants", "known_error": "In our tests near 300 K, some in PBEsol, crystals that were too anharmonic for this method or had imaginary modes came out at 0.3 to 4 times the measured value."}, "notes": ["The crystal is taken as perfectly ordered, and any mixing of its elements on one kind of site, as in a solid solution, would usually lower the conductivity, and greatly if their masses differ widely.", "Wavevectors q are in the reciprocal axes of the conventional cell.", "The vibrations are calculated without spin–orbit coupling, which can shift them with such heavy atoms.", "The remaining notes are on the crystal's structure and ground state.", "The gap in r²SCAN+rVV10 is typically 20 to 30% too narrow, by our tests."], "caution": "Some of these results are doubtful; see the notes after them.", "structure": {"cell": {"a": 5.166, "c": 19.748}, "sites": [["Pb", "6c", 0, 0, 0.1128], ["Ti", "6c", 0, 0, 0.3344], ["O", "18f", 0.0005, 0.3713, 0.9456]], "relaxed_in": "r²SCAN+rVV10", "starting_structure": "a calculated one from the Open Quantum Materials Database"}, "values": {"conductivity_W_per_m_K": null}, "ground_state": {"method": "r²SCAN+rVV10", "program": "dft", "energy_above_hull_meV_per_atom": 47, "magnetic_order": "none"}, "notes_on_the_results": {"notes": ["The conductivity isn't settled, since at 600 K the calculated widths of its phonons are on average 8.7% of their frequencies, and we trust this perturbation theory only up to 8%. The fitted force constants give no imaginary phonon.", "Much of the heat would pass by tunnelling between modes, which this method overestimates in a crystal of weakly bound layers, chains or molecules. The solution itself came to 2.57 W/(m K), as a mean over directions. That and the figures below may be far off, and count as no values. In our tests, crystals that were too anharmonic mostly came out at 0.4 to 0.9 times their measured conductivities, but CuI at 4 times. The force constants were fitted to the forces in 142 randomly displaced supercells, with Born charges found by perturbation theory with r²SCAN.", "By direction, the solution came to 3.40 W/(m K) in the plane of a and b, and 0.92 along c. The lowest isn't settled, since much of it is tunnelling between modes, which this method overestimates across weakly bound layers or chains.", "The heat capacity is 2.55 MJ/(m³ K). In displacements as large as classical thermal motion's, the cubic forces are 22% of the harmonic ones. The strongest bonds set that figure, which says little of a loosely held atom. Over all the modes, most of which carry little heat, the phonons' widths are on average 8.7% of their frequencies. Four-phonon collisions make 12% of the scattering of those that carry the heat.", "Half of the heat is carried by phonons below 40 cm⁻¹, and nine tenths below 241, in a spectrum that reaches 730. Half is carried by free paths of over 14 nm, in modes that hold 1.2% of the heat capacity. Half is carried by phonons that are faster than 2.2 km/s, and half by those that live longer than 6.7 ps. These medians follow whichever modes still carry the heat, so more scattering can raise them.", "By frequency, in steps of 50 cm⁻¹ from zero, the shares of the heat are 61, 18, 3, 3, 5, 2, 2 and 1%, with 4% above 400. By branch, counted from the lowest at each wavevector, the first 6 carry 23, 25, 29, 1, 1 and 1%, and the other 24 together 21%.", "These are the 8 modes with the largest shares of the heat on this mesh of 1,089 wavevectors, each with its number of equivalent wavevectors, its frequency, speed and lifetime, and their joint share: branch 3 at q = (1/11, 0, 0), ×6, 35 cm⁻¹, 4.9 km/s, 21 ps, 7.1%; branch 2 at q = (1/11, 0, 0), ×6, 19 cm⁻¹, 2.7 km/s, 33 ps, 3.6%; branch 3 at q = (1/11, 0, 1/3), ×6, 38 cm⁻¹, 4.5 km/s, 15 ps, 3.6%; branch 3 at q = (0, 1/11, 1/3), ×6, 36 cm⁻¹, 4.5 km/s, 15 ps, 3.6%; branch 2 at q = (0, 1/11, 1/3), ×6, 23 cm⁻¹, 2.8 km/s, 25 ps, 2.3%; branch 2 at q = (1/11, 0, 1/3), ×6, 20 cm⁻¹, 2.5 km/s, 30 ps, 2.2%; branch 1 at q = (1/11, 0, 0), ×6, 11 cm⁻¹, 1.7 km/s, 38 ps, 1.6%; branch 1 at q = (0, 0, 1/3), ×2, 10 cm⁻¹, 1.8 km/s, 98 ps, 1.3%. The modes nearest Γ also stand for the longer waves that the mesh misses, so their shares, and those of the lowest frequencies, depend on the mesh.", "It would be 12% higher without four-phonon scattering, the same with one isotope of each element, and 2% lower by relaxation times, which treat every collision as resisting the flow. Tunnelling between modes gives 22% of it, or 0.55 W/(m K), which is left out of the shares of the heat above. Our own correction for the longest sound waves, which phono3py's mesh samples poorly, gives 9% of the conductivity. In grains of 100 nm, whose walls scatter every phonon, it is 2.13 W/(m K), or 83% as much. That includes 0.55 W/(m K) of tunnelling, which was calculated again with the walls' scattering added to the modes' widths. Of the heat in those grains, tunnelling aside, half is carried below 47 cm⁻¹ and nine tenths below 282, and the lowest three branches carry 70%. Tunnelling isn't calculated again for the mean values without four-phonon scattering and with one isotope of each element, but is held at 0.55 W/(m K).", "By the fitted force constants, the lowest optical mode at Γ is 89 cm⁻¹, moving the atoms mostly perpendicular to c, with 98% of its kinetic energy on Pb; and the lowest mode of the waves that double the cell, at q = (0, 0, 3/2), is 32 cm⁻¹, moving the atoms mostly along c, with 68% of its kinetic energy on Pb, 17% on O and 15% on Ti. Under 40 cm⁻¹ the fit can be off by tens of cm⁻¹, and can hide a weak instability. A mode can be low because its atoms are heavy, so these shares needn't show which atom is held most loosely.", "At 600 K its phonons are strongly damped. Heat then also shifts their frequencies, which is left out, and can change the value by a third or more.", "A separate calculation of its harmonic spectrum, by frozen waves, found no imaginary mode at its own wavevectors.", "The remaining notes are on the crystal's structure and ground state.", "The crystal's relaxation moved far from the starting structure.", "The crystal lies 47 meV per atom above another structure of this formula, a measured one (COD 2107521) in space group P4mm."]}, "run_times": {"this_property": ["Drawing of randomly displaced supercells: 3 s on 4 vCPUs (Intel Xeon).", "r²SCAN+rVV10 single point, 72 runs: from 9 s (30 atoms, 6 k-points) to 31 s (30 atoms, 12 k-points) on 4 vCPUs (Intel Xeon), summing to 21 min.", "r²SCAN+rVV10 single point, 74 runs: from 3 s (40 atoms, 2×2×2 k-mesh) to 22 s (50 atoms, 6 k-points) on 16 vCPUs, summing to 9.4 min.", "r²SCAN DFPT permittivity and Born charges with their ground state (10 atoms, 108 k-points, further k-points of its own for the field's response): 9 s on 16 vCPUs (Intel Xeon).", "phono3py and FourPhonon, phonon Boltzmann transport with three-phonon scattering and randomly sampled four-phonon processes, after a fit of force constants to given forces (10 atoms, 1,089 three-phonon q-points): 3.0 min on 16 vCPUs (AMD EPYC).", "Together these used 4.7 vCPU-hours."]}}